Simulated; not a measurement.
{"formula": "Nb4Co4Si7", "space_group": "I4/mmm", "property": "electric field gradients and quadrupole couplings", "method": {"name": "r²SCAN", "program": "dft", "known_error": "In our tests on 74 crystals, 83 quadrupole couplings of various elements lay typically 10% from the measured ones, and within 25% four times in five, though small ones can be far off."}, "notes": ["The gradients are for atoms at rest. Vzz is the tensor's principal value of largest size. A coupling is the size of eQVzz/h, for the isotope's tabulated quadrupole moment Q (Stone, IAEA, INDC(NDS)-0833, 2021). A site's number counts its element's sites in the structure's order."], "caution": "Some of these results are doubtful; see the notes after them.", "values": {"sites": {"Nb1": {"Vzz_1e21_V_per_m2": 2.53, "asymmetry": 0.33, "Vzz_axis": "at right angles to c (towards a neighbouring Si)", "isotope": "93Nb", "quadrupole_coupling_size_MHz": 19.6, "highest_NQR_line_MHz": 3.24}, "Nb2": {"Vzz_1e21_V_per_m2": 4.16, "asymmetry": 0.67, "Vzz_axis": "at right angles to c (towards a neighbouring Si)", "isotope": "93Nb", "quadrupole_coupling_size_MHz": 32.2, "highest_NQR_line_MHz": 5.16}, "Co": {"Vzz_1e21_V_per_m2": -1.07, "asymmetry": 0.26, "isotope": "59Co", "quadrupole_coupling_size_MHz": 10.9, "highest_NQR_line_MHz": 2.32}, "Si1": {"Vzz_1e21_V_per_m2": 3.59, "asymmetry": 0.0}, "Si2": {"Vzz_1e21_V_per_m2": -3.18, "asymmetry": 0.56}, "Si3": {"Vzz_1e21_V_per_m2": 4.62, "asymmetry": 0.16}, "Si4": {"Vzz_1e21_V_per_m2": -4.27, "asymmetry": 0.29}}}, "structure": {"cell": {"a": 12.49, "c": 4.948}, "sites": [["Nb", "8h", 0.3659, 0.3659, 0], ["Nb", "8i", 0.1916, 0, 0], ["Co", "16k", 0.1487, 0.6487, 0.25], ["Si", "4e", 0, 0, 0.2508], ["Si", "8h", 0.2092, 0.2092, 0], ["Si", "8i", 0.4054, 0, 0], ["Si", "8j", 0.2007, 0.5, 0]], "relaxed_in": "r²SCAN", "starting_structure": "a calculated one from the Materials Project"}, "ground_state": {"method": "r²SCAN", "program": "dft", "energy_above_hull_meV_per_atom": 0, "magnetic_order": "none"}, "notes_on_the_results": {"notes": ["By Löwdin's projections, Nb1's d orbitals hold 4.47 electrons, and dxy + dx²−y² − (dxz + dyz)/2 − dz² is +0.02, with z along the axis of Vzz; Nb2's d orbitals hold 4.48 electrons, and dxy + dx²−y² − (dxz + dyz)/2 − dz² is +0.05, with z along the axis of Vzz. These counts move charge from anions to cations, so they compare only between sites with like neighbours, and to about 0.03 electron. A positive imbalance makes Vzz more positive, but uneven p orbitals, which aren't counted, often outweigh it.", "At Co, Si1, Si2, Si3 and Si4, a coarser mesh of k-points may change the gradient by up to a quarter, or by 0.04 × 10²¹ V/m² where it is small."]}, "run_times": {"this_property": ["r²SCAN single point with electric field gradients, 2 runs (30 atoms): 11 s (160 k-points) and 33 s (375 k-points) on 16 vCPUs.", "r²SCAN single point (30 atoms, 320 k-points): 60 s on 16 vCPUs (Intel Xeon).", "Together these used 28 vCPU-minutes."]}}